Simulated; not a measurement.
{"formula": "MgFe3Cr8O16", "space_group": "P-4m2", "property": "electronic permittivity and Born charges", "method": {"name": "HSE06 perturbation theory, with the ions held, on the structure from r²SCAN+U (U = 2.5 eV on Fe and 1 eV on Cr), in its magnetic order and averaged over that order's domains", "program": "dft", "known_error": "In our tests of HSE06 on 15 magnetic insulators, beside four in which it gave no value or didn't finish, the electronic permittivity was typically 6% from the measured one, and no crystal's mean error was much over 10%, except in two compounds of Eu, whose values were 20 and 51% too high."}, "notes": ["The indices and the reflectance, at normal incidence, hold well below the gap and above the vibrations, and the polarisability is by Clausius and Mossotti's relation. A single permittivity is a mean over directions, and the single index and the reflectance follow from the mean electronic permittivity. The principal indices are listed lowest first, and the birefringence is their spread.", "Tensors have x along a and y in the plane of a and b, and a Born tensor is that of the atom at its site's listed position, with a row for each direction of the field. An element's sites are numbered in the structure's order.", "The structure's stability wasn't tested in HSE06.", "The remaining notes are on the crystal's structure and ground state.", "In our tests on oxides, the gap in r²SCAN with a U missed measured ones by 0.5 eV on average, and was about as often too wide as too narrow.", "r²SCAN+U can choose the wrong magnetic order, or give one to a crystal that really has none."], "caution": "The crystal's structure or ground state is in some doubt; see the notes after the results.", "values": {"electronic_permittivity": 4.64, "refractive_index": 2.15, "principal_refractive_indices": [2.085, 2.187, 2.187], "birefringence": 0.101, "reflectance_below_the_gap": 0.134, "electronic_polarisability_Å3_per_formula_unit": 38.5, "electronic_permittivity_tensor": [[4.78, 0, 0], [0, 4.78, 0], [0, 0, 4.35]], "born_charges_e": [{"site": "Mg", "mean": 2.24, "tensor": [[2.23, 0, 0], [0, 2.23, 0], [0, 0, 2.26]]}, {"site": "Fe1", "mean": 2.7, "tensor": [[2.96, 0, 0], [0, 2.96, 0], [0, 0, 2.2]]}, {"site": "Fe2", "mean": 2.71, "tensor": [[2.94, 0, 0], [0, 2.98, 0], [0, 0, 2.22]]}, {"site": "Cr1", "mean": 3.19, "tensor": [[3.74, 0, -0.95], [0, 2.9, 0], [-0.79, 0, 2.94]]}, {"site": "Cr2", "mean": 3.05, "tensor": [[3.59, 0, 0.73], [0, 2.45, 0], [0.93, 0, 3.11]]}, {"site": "O1", "mean": -2.3, "tensor": [[-2.53, 0, -0.03], [0, -2.31, 0], [-0.02, 0, -2.04]]}, {"site": "O2", "mean": -2.06, "tensor": [[-1.92, 0, 0.19], [0, -2.22, 0], [0.17, 0, -2.05]]}, {"site": "O3", "mean": -2.26, "tensor": [[-2.48, 0, 0.07], [0, -2.23, 0], [-0.04, 0, -2.05]]}, {"site": "O4", "mean": -2.22, "tensor": [[-2.32, 0, 0.14], [0, -2.19, 0], [-0.04, 0, -2.14]]}]}, "structure": {"cell": {"a": 5.89, "c": 8.49}, "sites": [["Mg", "1a", 0, 0, 0], ["Fe", "1c", 0.5, 0.5, 0.5], ["Fe", "2g", 0, 0.5, 0.2517], ["Cr", "4j", 0.2498, 0, 0.3735], ["Cr", "4k", 0.249, 0.5, 0.8758], ["O", "4j", 0.227, 0, 0.6088], ["O", "4j", 0.2697, 0, 0.1375], ["O", "4k", 0.227, 0.5, 0.6409], ["O", "4k", 0.2722, 0.5, 0.1101]], "relaxed_in": "r²SCAN+U (U = 2.5 eV on Fe and 1 eV on Cr)", "starting_structure": "a calculated one from the Materials Project"}, "ground_state": {"method": "r²SCAN+U", "program": "dft", "energy_above_hull_meV_per_atom": 0, "magnetic_order": "ferrimagnetic", "kind_of_order_is_decided_in_this_method": false}, "notes_on_the_results": {"notes": ["The remaining notes are on the crystal's structure and ground state.", "The magnetic order is undecided, since the states that were compared may fill their orbitals differently.", "In its magnetic order, a distortion strains the crystal by up to 0.3% and shifts atoms by up to 0.02 Å, which is averaged out in the structure that is given."]}, "run_times": {"this_property": ["HSE06 single point (28 atoms, 18 k-points, spin-polarised): 6.3 min on 16 vCPUs (AMD EPYC).", "HSE06 DFPT permittivity and Born charges with their ground state (28 atoms, 18 k-points, further k-points of its own for the field's response, spin-polarised): 8.0 min on 32 vCPUs (AMD EPYC).", "Together these used 6.0 vCPU-hours."]}}